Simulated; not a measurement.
{"formula": "LaMg2Au4Al", "space_group": "R-3m", "property": "Mössbauer parameters", "of": {"nucleus": "197Au"}, "method": {"name": "r²SCAN", "program": "dft", "known_error": "Those of linear gold(I) were 11 to 38% too small, and those of square-planar gold(III) up to 1.9 mm/s off, most of all where the measured one is near zero."}, "notes": ["Spin–orbit coupling is left out, which can move the gradients at and beside Au. In our tests it moved some heavy elements' by next to nothing, and Bi's in Bi₂Se₃ by over half.", "The line was fitted to shifts from −1.47 to +2.45 mm/s, so one outside that range may be further off."], "structure": {"cell": {"a": 4.513, "c": 27.474}, "sites": [["La", "3a", 0, 0, 0], ["Mg", "6c", 0, 0, 0.2371], ["Au", "6c", 0, 0, 0.1344], ["Au", "6c", 0, 0, 0.4006], ["Al", "3b", 0, 0, 0.5]], "relaxed_in": "r²SCAN", "starting_structure": "a calculated one from the Alexandria database"}, "values": {"sites": {"Au1": {"isomer_shift_mm_per_s": null, "quadrupole_splitting_mm_per_s": 0.35, "Vzz_1e21_V_per_m2": 3.31, "asymmetry": 0, "Vzz_axis": "along c (towards a neighbouring Mg)"}, "Au2": {"isomer_shift_mm_per_s": null, "quadrupole_splitting_mm_per_s": -0.5, "Vzz_1e21_V_per_m2": -4.75, "asymmetry": 0, "Vzz_axis": "along c (towards a neighbouring Al)"}}}, "ground_state": {"method": "r²SCAN", "program": "dft", "energy_above_hull_meV_per_atom": 90, "magnetic_order": "none"}, "notes_on_the_results": {"notes": ["The parameters are for atoms at rest. Velocities are for the γ ray of 77.3 keV. The splitting has the sign of eQVzz, for the ground level's tabulated quadrupole moment Q of +547 mb (Stone, IAEA, INDC(NDS)-0833, 2021). A site's number counts its element's sites in the structure's order.", "At Au1 the isomer shift comes out as +3.50 mm/s.", "At Au2 the isomer shift comes out as +6.80 mm/s.", "By Löwdin's projections in the DFT code, Au1's d orbitals hold 9.72 electrons, and dxy + dx²−y² − (dxz + dyz)/2 − dz² is −0.04, with z along the axis of Vzz; Au2's d orbitals hold 9.68 electrons, and dxy + dx²−y² − (dxz + dyz)/2 − dz² is +0.04, with z along the axis of Vzz. These counts move charge from anions to cations, so they compare only between sites with like neighbours, and to about 0.03 electron. A positive imbalance makes Vzz more positive, but uneven p orbitals, which aren't counted, often outweigh it.", "The isomer shift is against a source in Pt, from the density at the nucleus by a straight line that is fitted to the measured shifts of 12 sites. It misses those by nearly a fifth of their range, so the shift isn't given as a value."]}, "run_times": {"this_property": ["r²SCAN single point with electric field gradients (8 atoms, 2,700 k-points): 59 s on 4 vCPUs (Intel Xeon).", "r²SCAN single point with electric field gradients on a coarser k-mesh as a check (8 atoms, 1,372 k-points): 1.7 min on 4 vCPUs (Intel Xeon).", "r²SCAN single point (8 atoms, 722 k-points): 37 s on 4 vCPUs (Intel Xeon).", "Together these used 13 vCPU-minutes."]}}